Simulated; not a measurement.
{"formula": "Ba3Ag2", "space_group": "R-3", "property": "magnetic moments under pressure", "method": {"name": "r²SCAN, from cells of slightly less and more volume with the shape and atoms relaxed, at 0 K", "program": "dft", "known_error": "In our tests of r²SCAN on three strongly magnetic metals, the net moment's fall with pressure was within 12% of the measured one in two of them, but three times too small in YFe₂, and in 29 crystals whose d ln m/d ln V was 1 or more, another meta-GGA found no magnetic order in half, and typically differed by a factor of two in the rest."}, "caution": "Some of these results are doubtful; see the notes after them.", "structure": {"cell": {"a": 10.497, "c": 19.448}, "sites": [["Ba", "3a", 0, 0, 0], ["Ba", "6c", 0, 0, 0.2057], ["Ba", "18f", 0.0212, 0.261, 0.5939], ["Ag", "18f", 0.0268, 0.5973, 0.5612]], "relaxed_in": "r²SCAN", "starting_structure": "a calculated one from the Materials Project"}, "values": {"log_moment_slope_with_log_volume": null, "hydrostatic_bulk_modulus_GPa": 15.4}, "ground_state": {"method": "r²SCAN", "program": "dft", "energy_above_hull_meV_per_atom": 4, "magnetic_order": "ferromagnetic", "kind_of_order_is_decided_in_this_method": false}, "notes_on_the_results": {"notes": ["With 2% less and more volume (steps of 0.02 in ln V), and the shape and atoms relaxed, in the same magnetic order, the pressure changes by +0.32 and −0.30 GPa, which is a bulk modulus of 15.4 GPa. Each 1% of volume changes a by 0.40% and c by 0.20%.", "The integral of the spin density's size, which is 0.15 μB per atom, changes by +0.38% when squeezed and by −1.22% when stretched. Those make no single slope, as where the spin state changes. The squeezed side alone gives a d ln m/d ln V of −0.19 and the stretched side −0.61, and neither counts as a result.", "Its elastic constants give a hydrostatic bulk modulus of 14.2 GPa instead, so the modulus and any slopes are rough.", "The remaining notes are on the crystal's structure and ground state.", "The magnetic order is undecided, since a rougher run with opposed spins, which are slight within the atomic spheres, ended near or below parallel spins and wasn't followed up. DFT often gives a metal weak moments that the real one lacks, so this one's may not be real."]}, "run_times": {"this_property": ["r²SCAN relaxation in a fixed cell, 5 runs (15 atoms, 162 k-points, spin-polarised): from 56 s (1 step) to 2.4 min (4 steps) on 16 vCPUs (AMD EPYC), summing to 7.3 min."]}}